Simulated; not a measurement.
{"formula": "YMnPt6", "space_group": "P4/mmm", "property": "magnetocrystalline anisotropy and orbital moments", "method": {"name": "r²SCAN with spin–orbit coupling, in the projected form, by second variation, summed by tetrahedra", "program": "dft", "known_error": "On 20 ferromagnetic metals in our tests, given their measured structures and orders, it had the measured easy direction for 16 and the anisotropy constant within a factor of two for 10, but another order can reverse its sign. r²SCAN has no unique form for spins that can tilt. On 60 random magnets with small cells, in the DFT code but with smearing, older PAW data and coarser k-meshes, the spin–orbit part in its multicollinear form, which we trust less, differed from the projected form's by a median of 21%, and had the other sign for 6. In the projected form, second variation came within 10% of self-consistent runs for 56 of the 58 of those that had both."}, "notes": ["These values belong to the calculated collinear order, which may well not be the real one, and another order would have others.", "The anisotropy field is 2K/M, the magnetic hardness is √(K/μ₀M²), and the bound on the energy product is for a coercivity as large as that field.", "With so heavy an element, second variation can be a third off a self-consistent result.", "The anisotropy is for 0 K, and includes the dipolar energy. We haven't tested the orbital moments against measurements.", "An element's sites are numbered as they come in the structure.", "The remaining notes are on the crystal's structure and ground state.", "r²SCAN can give a metal moments that are too large, or that the real one lacks, and can choose the wrong order."], "caution": "The crystal's structure or ground state is in some doubt; see the notes after the results.", "structure": {"cell": {"a": 4.011, "c": 8.011}, "sites": [["Y", "1a", 0, 0, 0], ["Mn", "1b", 0, 0, 0.5], ["Pt", "1c", 0.5, 0.5, 0], ["Pt", "1d", 0.5, 0.5, 0.5], ["Pt", "4i", 0, 0.5, 0.2639]], "relaxed_in": "r²SCAN", "starting_structure": "a calculated one from the Alexandria database"}, "values": {"anisotropy_constant_MJ_per_m3": 0.79, "anisotropy_energy_meV_per_magnetic_atom": 0.64, "easy_axis": "c", "direction_is_clear_of_the_k_point_error": true, "anisotropy_field_T": 4.6, "magnetic_hardness_parameter": 2.33, "bound_on_the_energy_product_kJ_per_m3": 37, "spin_magnetisation_T": 0.43, "orbital_moments_μB": {"spins along c": {"Y": 0.015, "Mn": 0.029, "Pt1": 0.011, "Pt2": -0.003, "Pt3": 0.018}, "spins along a": {"Y": 0.011, "Mn": 0.024, "Pt1": 0.016, "Pt2": -0.014, "Pt3": 0.02}}}, "ground_state": {"method": "r²SCAN", "program": "dft", "energy_above_hull_meV_per_atom": 24, "magnetic_order": "ferromagnetic", "kind_of_order_is_decided_in_this_method": false}, "notes_on_the_results": {"notes": ["Spin–orbit coupling is added to the collinear state by second variation. In r²SCAN the spin moments within atomic spheres are Mn 4.15, Pt1 0.06, Pt2 0.12, Pt3 0.12 μB.", "The easy axis is c. Spins at right angles to it, along a, cost 0.64 meV per magnetic atom more, so K = 0.79 MJ/m³, to within about 0.33 from the k-points and how they are summed.", "In meV per magnetic atom, the energy along a less that along c is made of +0.161 from spin–orbit coupling in second variation with smearing, +0.530 from removing the smearing and −0.054 from the dipolar fields between the atoms (without a sample's shape). Half the change in each element's spin–orbit energy is Y +0.025, Mn +0.099, Pt −0.442. That splits what two elements cause together equally between them, and would add up to the first part if second order were exact. Here the shares add up to −0.318, which is far from it, so they are at best a rough guide to which element causes the anisotropy.", "Orbital moments are means over a site's atoms, projected on orthogonalised (Löwdin) atomic orbitals, in second variation, and positive where parallel to the atom's spin.", "The dipolar part is summed over the spin density of the run without spin–orbit coupling. It leaves out each atom's field on itself, taking an atom to be all the points that lie nearest to it.", "In its projected form, r²SCAN sees the spin density only along the direction that is being tested, so a tilt of the spins away from that direction has no exchange field.", "By the DFT code's own check, second variation's spin–orbit part may be off even in sign, through terms of higher order in the coupling or too coarse a k-mesh.", "The finest k-mesh has 10,935 points. The directions' energies are summed on it by tetrahedra, which have no smearing but converge more slowly with the k-mesh. The density, the spin and orbital moments and the elements' shares have a Gaussian smearing of 0.1 eV. The PAW data and the cutoff, of 627 eV, are the defaults of the DFT code.", "The remaining notes are on the crystal's structure and ground state.", "The magnetic order is undecided, since the lowest states are too close to rank with confidence."]}, "run_times": {"this_property": ["r²SCAN single point (8 atoms, 405 k-points, spin-polarised): 28 s on 4 vCPUs (Intel Xeon).", "NumPy and SciPy, dipolar sum over the spin density: 4 s on 4 vCPUs (Intel Xeon).", "r²SCAN single point with force-theorem magnetic anisotropy, continued from the converged state, 2 runs (8 atoms, 405 k-points, spin-polarised): 4.3 min (3,240-point k-mesh for the non-self-consistent bands) and 9.5 min (10,935-point k-mesh for the non-self-consistent bands) on 4 vCPUs (Intel Xeon).", "Together these used 57 vCPU-minutes."]}}